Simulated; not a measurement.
{"series": "Ru(chd)* + O* → Ru* + cyclo[CH(O)CH2CH2CHCHCH]* (chd is 1,3-cyclohexadiene, C6H8), on the clean faces of conductors", "what_changes": "the face", "about": "These values are gathered from the members' own records, and the series may have further members that aren't given here. A pair of members is compared in the methods that have both. The methods disagree on it if two put it in opposite orders, each by more than any stated margin, and it's otherwise too close to tell if one is within that margin. Signs are counted likewise. A percentage is null where the mean size is within the margin. Agreement between methods doesn't show that they're right.", "quantities": [{"quantity": "the reaction's energy, in eV", "methods_and_checks": ["Plane-wave PAW DFT. rev-vdW-DF2 made the structures and vibrations, from starts that learned potentials proposed, and r²SCAN+rVV10, optB88-vdW and RPBE are single points on those structures. optB88-vdW is close kin to rev-vdW-DF2, so their agreement shows little, and RPBE has no dispersion, so it binds large fragments too weakly. A star marks what is adsorbed. Each fragment is alone in its cell on a clean face, where a film that grows is crowded and rough. Energies are electronic, with no zero-point energy unless they say so. Against 9 binding energies of H, O and small molecules on Ru, Rh and Ir, derived from measurements, the mean absolute error was 0.33 eV (29% of the mean size) in rev-vdW-DF2, 0.49 (43%) in r²SCAN+rVV10, 0.33 (29%) in optB88-vdW and 0.29 (25%) in RPBE. In rev-vdW-DF2, all of them were too strong. RPBE's error is mostly that of NH₃ and two alkanes, which it binds too weakly or not at all. In rev-vdW-DF2, 7 differences between them of over 0.2 eV (0.61 on average) were 25% off, and 100% had the right sign. So rev-vdW-DF2 missed our pass mark (0.2 eV and 25%, with differences under 50% off and 85% right in sign). Trends between faces are barely tested. No measured case had a halogen, a precursor or a large ligand, or was on Mo or a compound. In all 26 whole reactions that were checked against tabulated enthalpies (of metal halides, carbonyls and RuO₄), all four methods put the way from the gaseous precursor to the film too far uphill, by a mean 1.6 to 1.9 eV a molecule (47% to 57% of the mean size). Their spread doesn't show this error, and how it's shared among the steps is unknown."], "members": [{"member": "Ru(0001)", "rev-vdW-DF2": 0.7, "r²SCAN+rVV10": 0.73, "optB88-vdW": 0.76, "RPBE": 1.24}, {"member": "Ru(10-11)", "note": "Ru(chd)* has a ring that lies on the slab, and holds its Ru by only one carbon, so it's well on the way to splitting.", "rev-vdW-DF2": 0.81, "r²SCAN+rVV10": 0.85, "optB88-vdW": 0.82, "RPBE": 0.92}, {"member": "Ru(10-15)", "rev-vdW-DF2": 1.35, "r²SCAN+rVV10": 1.45, "optB88-vdW": 1.24, "RPBE": 1.53}], "agreement": {"margin": 0.05, "all methods but RPBE": {"on_each_member's_sign": {"agree": 3, "disagree": 0}, "on_each_pair's_order": {"agree": 3, "disagree": 0}}, "all methods": {"on_each_member's_sign": {"agree": 3, "disagree": 0}, "on_each_pair's_order": {"agree": 2, "disagree": 1}}, "r²SCAN+rVV10 against rev-vdW-DF2": {"on_each_member's_sign": {"agree": 3, "disagree": 0}, "on_each_pair's_order": {"agree": 3, "disagree": 0}, "mean_difference": 0.0567, "mean_absolute_difference_as_percent_of_the_mean_size": 5.9, "mean_absolute_difference_in_changes_between_members_as_percent_of_their_mean_size": 10.8}, "optB88-vdW against rev-vdW-DF2": {"on_each_member's_sign": {"agree": 3, "disagree": 0}, "on_each_pair's_order": {"agree": 3, "disagree": 0}, "mean_difference": -0.0133, "mean_absolute_difference_as_percent_of_the_mean_size": 6.3, "mean_absolute_difference_in_changes_between_members_as_percent_of_their_mean_size": 26.2}, "RPBE against rev-vdW-DF2": {"on_each_member's_sign": {"agree": 3, "disagree": 0}, "on_each_pair's_order": {"agree": 2, "disagree": 1}, "mean_difference": 0.277, "mean_absolute_difference_as_percent_of_the_mean_size": 29.0, "mean_absolute_difference_in_changes_between_members_as_percent_of_their_mean_size": 66.2}}}, {"quantity": "the barrier, as the rise from the reactants to the highest of them, the top and the products, in eV", "methods_and_checks": ["Plane-wave PAW DFT. rev-vdW-DF2 made the structures and vibrations, from starts that learned potentials proposed, and r²SCAN+rVV10, optB88-vdW and RPBE are single points on those structures. optB88-vdW is close kin to rev-vdW-DF2, so their agreement shows little, and RPBE has no dispersion, so it binds large fragments too weakly. A star marks what is adsorbed. Each fragment is alone in its cell on a clean face, where a film that grows is crowded and rough. Energies are electronic, with no zero-point energy unless they say so. Against 15 barriers of small molecules on Ru, Rh, Ir and NiAl, derived from measurements (three are those of functionals that match molecular beams, one of them RPBE), the mean absolute error was 0.41 eV (46% of the mean size) in rev-vdW-DF2, 0.50 (55%) in r²SCAN+rVV10, 0.35 (39%) in optB88-vdW and 0.16 (18%) in RPBE. On average rev-vdW-DF2 put the 7 from the gas 0.56 eV (77%) too low, the 5 splittings on the surface 0.29 eV (31%) too low and the 3 recombinations 0.28 eV (22%) too high. In rev-vdW-DF2, 29 differences between them of over 0.2 eV (0.87 on average) were 58% off, and 86% had the right sign. So rev-vdW-DF2 missed our pass mark (0.2 eV and 25%, with differences under 50% off and 85% right in sign). RPBE met it. Trends between faces are barely tested. No measured case had a halogen, a precursor or a large ligand, or was on Mo or a silicide. In all 26 whole reactions that were checked against tabulated enthalpies (of metal halides, carbonyls and RuO₄), all four methods put the way from the gaseous precursor to the film too far uphill, by a mean 1.6 to 1.9 eV a molecule (47% to 57% of the mean size). Their spread doesn't show this error, and how it's shared among the steps is unknown."], "members": [{"member": "Ru(0001)", "rev-vdW-DF2": 2.16, "r²SCAN+rVV10": 2.31, "optB88-vdW": 2.24, "RPBE": 2.83}, {"member": "Ru(10-11)", "note": "Ru(chd)* has a ring that lies on the slab, and holds its Ru by only one carbon, so it's well on the way to splitting. ", "rev-vdW-DF2": 1.94, "r²SCAN+rVV10": 2.01, "optB88-vdW": 1.95, "RPBE": 2.15}, {"member": "Ru(10-15)", "note": "On the lowest proposed path DFT couldn't converge this step's saddle, so the barrier is only an estimate, which may be too high or too low. ", "rev-vdW-DF2": 1.8, "r²SCAN+rVV10": 2.04, "optB88-vdW": 1.66, "RPBE": 1.53}], "agreement": {"margin": 0.05, "all methods but RPBE": {"on_each_member's_sign": {"agree": 3, "disagree": 0}, "on_each_pair's_order": {"agree": 2, "disagree": 0, "too_close_to_tell": 1}}, "all methods": {"on_each_member's_sign": {"agree": 3, "disagree": 0}, "on_each_pair's_order": {"agree": 2, "disagree": 0, "too_close_to_tell": 1}}, "r²SCAN+rVV10 against rev-vdW-DF2": {"on_each_member's_sign": {"agree": 3, "disagree": 0}, "on_each_pair's_order": {"agree": 2, "disagree": 0, "too_close_to_tell": 1}, "mean_difference": 0.153, "mean_absolute_difference_as_percent_of_the_mean_size": 7.8, "mean_absolute_difference_in_changes_between_members_as_percent_of_their_mean_size": 47.2}, "optB88-vdW against rev-vdW-DF2": {"on_each_member's_sign": {"agree": 3, "disagree": 0}, "on_each_pair's_order": {"agree": 3, "disagree": 0}, "mean_difference": -0.0167, "mean_absolute_difference_as_percent_of_the_mean_size": 3.9, "mean_absolute_difference_in_changes_between_members_as_percent_of_their_mean_size": 61.1}, "RPBE against rev-vdW-DF2": {"on_each_member's_sign": {"agree": 3, "disagree": 0}, "on_each_pair's_order": {"agree": 3, "disagree": 0}, "mean_difference": 0.203, "mean_absolute_difference_as_percent_of_the_mean_size": 19.5, "mean_absolute_difference_in_changes_between_members_as_percent_of_their_mean_size": 261.1}}}]}